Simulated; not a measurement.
{"formula": "LaAu2Al5", "space_group": "Immm", "property": "Mössbauer parameters", "of": {"nucleus": "197Au"}, "method": {"name": "r²SCAN", "program": "dft", "known_error": "Those of linear gold(I) were 11 to 38% too small, and those of square-planar gold(III) up to 1.9 mm/s off, most of all where the measured one is near zero."}, "notes": ["Spin–orbit coupling is left out, which can move the gradients at and beside Au. In our tests it moved some heavy elements' by next to nothing, and Bi's in Bi₂Se₃ by over half.", "The line was fitted to shifts from −1.47 to +2.45 mm/s, so one outside that range may be further off."], "structure": {"cell": {"a": 4.19, "b": 7.347, "c": 10.02}, "sites": [["La", "2a", 0, 0, 0], ["Au", "4j", 0.5, 0, 0.2505], ["Al", "2d", 0.5, 0, 0.5], ["Al", "8l", 0, 0.186, 0.3578]], "relaxed_in": "r²SCAN", "starting_structure": "a calculated one from the Alexandria database"}, "values": {"sites": {"Au": {"isomer_shift_mm_per_s": null, "quadrupole_splitting_mm_per_s": -0.13, "Vzz_1e21_V_per_m2": -1.2, "asymmetry": 0.44, "Vzz_axis": "along c (towards a neighbouring Al)"}}}, "ground_state": {"method": "r²SCAN", "program": "dft", "energy_above_hull_meV_per_atom": 68, "magnetic_order": "none"}, "notes_on_the_results": {"notes": ["The parameters are for atoms at rest. Velocities are for the γ ray of 77.3 keV. The splitting has the sign of eQVzz, for the ground level's tabulated quadrupole moment Q of +547 mb (Stone, IAEA, INDC(NDS)-0833, 2021).", "At Au the isomer shift comes out as +5.15 mm/s.", "At Au, a coarser mesh of k-points changes the quadrupole splitting by 0.01 mm/s.", "By Löwdin's projections in the DFT code, Au's d orbitals hold 9.51 electrons, and dxy + dx²−y² − (dxz + dyz)/2 − dz² is +0.01, with z along the axis of Vzz. These counts move charge from anions to cations, so they compare only between sites with like neighbours, and to about 0.03 electron. A positive imbalance makes Vzz more positive, but uneven p orbitals, which aren't counted, often outweigh it.", "The isomer shift is against a source in Pt, from the density at the nucleus by a straight line that is fitted to the measured shifts of 12 sites. It misses those by nearly a fifth of their range, so the shift isn't given as a value."]}, "run_times": {"this_property": ["r²SCAN single point with electric field gradients (8 atoms, 2,560 k-points): 62 s on 4 vCPUs (Intel Xeon).", "r²SCAN single point with electric field gradients on a coarser k-mesh as a check (8 atoms, 1,215 k-points): 54 s on 4 vCPUs (Intel Xeon).", "r²SCAN single point (8 atoms, 576 k-points): 19 s on 4 vCPUs (AMD EPYC).", "Together these used 9.0 vCPU-minutes."]}}